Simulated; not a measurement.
{"property": "binding energies and charge levels of a defect pair", "host": "monoclinic ZrO₂", "formula": "ZrO2", "space_group": "P2_1/c", "defect": "Ga on a site of Zr next to Mg on a site of Zr", "symbol": "Ga_Zr–Mg_Zr", "method": "The defects' values and the gaps are calculated by DFT, and not measured. The main ones are the hybrid HSE06's, with PBE0's and r²SCAN's beside them where those were obtained. The program is the DFT code, a plane-wave PAW code, at 420 eV, with one mean-value k-point in each supercell. In every functional the cell is held at r²SCAN's lattice, and the host's sites and the distances between them are r²SCAN's. At each charge r²SCAN relaxed many starts in the small cell (sites, bonds made or broken, spins and random moves), and the best of those in the main cell. HSE06 then relaxed the best few at the charges that might be stable, with further starts where a carrier might settle on one atom. PBE0, whose gap is wider, relaxed HSE06's lowest states again. Charged cells have Kumagai and Oba's correction (Phys. Rev. B 89, 195205), by our own code, with the static permittivity. Band edges are the perfect crystal's in the same functional, a hybrid's from a coarse mesh plus r²SCAN's change to a fine one, and they aren't shifted to the measured gap. As a check of the size, r²SCAN's lowest structures were relaxed again in the large cell. There is no spin–orbit coupling, dispersion term or vibrational energy. Each run's spin is collinear and fixed. Open shells with no net spin were tried only on dangling bonds in a covalent crystal, or where some moments had turned over by themselves. Holes on separate anions were mostly tried only with parallel spins, so their net spin is undecided.", "known_error": "Against 60 measured levels of pairs, most of them in Si and none a deep one in an oxide, this method's HSE06 missed by 0.09 eV on average and by at most 0.42, so close levels or spins may be in the wrong order, and 14 of the 60 came out metastable or at or beyond a band's edge. Against 18 measured binding energies HSE06 missed by 0.21 eV on average and by at most 0.74, nearly always binding too strongly. Other functionals' values weren't checked against measurements. Levels in wide-gap oxides and nitrides are probably less sure, since they move with the share of exact exchange. The large cell moved about 95% of r²SCAN's levels and bindings by 0.09 eV or less, though it tends to move a layered host's further. Searching 61 defects again, with three times the random moves, found a lower state in HSE06 for 5 of them, by 0.2 to 0.5 eV, and at 7 of 183 stable charges.", "definitions": "The two parts are nearest neighbours of their kinds of site, and an interstitial lies beside its partner or on an atom beside it. A binding energy is the separate parts' energy less the pair's, so it's positive where they attract. At a fixed charge the parts share it in the cheapest way that their counted states allow, which may leave a hole (h⁺) or an electron (e⁻) to the crystal. At a given Fermi level each has its own stable charge, and electrons come and go at that level. A neutral defect is the lowest of its neutral state and its charged ones with their carriers given to the crystal, at the band's edge or self-trapped. Each charge has the lowest sites, shape and spin that were found for it, so a level may join states on unlike sites. Levels are thermodynamic. Stable charges, structures and unlabelled values are HSE06's. A level at or just beyond an edge is of a localised state, and may lie inside the real gap, above all where HSE06's is too narrow. Another functional's values are for the same charges, from its own valence band, and may lie outside its own gap. They're left out where no such state was obtained in it, or its lowest isn't counted. A state isn't counted if a carrier has over 30% of its weight spread on the far half of the atoms, so shallow, hydrogen-like levels are missing, and such a donor or acceptor shows as charged across the gap. Nor is one in which the host breaks down at an extreme charge, by joining its anions with more holes than the parts bring or by further atoms leaving their sites, though most that have a milder charge's shape do count, as do most pairs with v_O at +2. Such states weren't searched in full. A state's energy is its cell's less the perfect cell's, with its electrons exchanged at the valence band's top and no reservoir for its atoms. Its nearest atoms are in Å from its middle. An atom's moment is the spin in its share of the cell, which can be a neighbour's dangling bond's. A small v is a vacancy.", "notes_with_values_in_HSE06_unless_they_name_another_method": ["Some of these results are doubtful; see the notes after them."], "band_gap_eV": {"HSE06": 5.21, "PBE0": 5.97, "r2SCAN": 4.16}, "binding_energies": {"at_fixed_charge": [{"reaction": "Ga_Zr(0) + Mg_Zr(0) → Ga_Zr–Mg_Zr(0)", "binding_eV": {"HSE06": 1.04, "PBE0": 1.03, "r2SCAN": 0.94, "r2SCAN_in_the_large_cell": 0.95}}, {"reaction": "Ga_Zr(-1) + Mg_Zr(0) → Ga_Zr–Mg_Zr(-1)", "binding_eV": {"HSE06": 0.87, "PBE0": 0.87, "r2SCAN": 0.82, "r2SCAN_in_the_large_cell": 0.81}}, {"reaction": "Ga_Zr(-1) + Mg_Zr(-2) → Ga_Zr–Mg_Zr(-3)", "binding_eV": {"HSE06": -0.16, "PBE0": -0.16, "r2SCAN": -0.17, "r2SCAN_in_the_large_cell": -0.21}}], "by_fermi_level_in_HSE06": [{"fermi_level": "the host's own trapped hole's", "reaction": "Ga_Zr(+2) + Mg_Zr(+2) + 4 e⁻ → Ga_Zr–Mg_Zr(0)", "doubt": "Undecided, since in HSE06 it would move by -1.0 eV with the rearranged states that aren't counted.", "binding_eV": {"HSE06": 0.11}}, {"fermi_level": "mid-gap", "reaction": "Ga_Zr(-1) + Mg_Zr(-2) → Ga_Zr–Mg_Zr(-3)", "binding_eV": {"HSE06": -0.16}}, {"fermi_level": "the conduction band's bottom", "reaction": "Ga_Zr(-1) + Mg_Zr(-2) → Ga_Zr–Mg_Zr(-3)", "binding_eV": {"HSE06": -0.16}}], "between_neutral_defects_in_HSE06": {"binding_eV": {"HSE06": 1.04}, "with_their_carriers_in_the_crystal": []}, "further_apart_in_r2SCAN": {"charge": -3, "about": "Some pairings beyond nearest neighbours, on the nearest pair's kinds of site, each relaxed once at its spin, with no search. A negative energy means that it's bound more strongly.", "pairings": [{"sites_apart_Å": 4.56, "energy_above_the_nearest_pair_eV": {"r2SCAN": 0.04}}]}}, "stable_charges_in_HSE06": [0, -1, -3], "charge_transition_levels": [{"transition": "(0/-1)", "above_valence_band_eV": {"HSE06": 0.96, "PBE0": 1.33, "r2SCAN": 0.27, "r2SCAN_in_the_large_cell": 0.28}, "below_conduction_band_in_HSE06_eV": 4.25}, {"transition": "(-1/-3)", "above_valence_band_eV": {"HSE06": 1.87, "PBE0": 2.26, "r2SCAN": 1.06, "r2SCAN_in_the_large_cell": 1.08}, "below_conduction_band_in_HSE06_eV": 3.34}], "levels_of_metastable_charges_between": [{"transition": "(-1/-2)", "above_valence_band_eV": {"HSE06": 2.27, "r2SCAN": 1.32}, "below_conduction_band_in_HSE06_eV": 2.94}, {"transition": "(-2/-3)", "above_valence_band_eV": {"HSE06": 1.47, "r2SCAN": 0.81}, "below_conduction_band_in_HSE06_eV": 3.74}], "parts_alone": {"Ga_Zr": {"stable_charges_in_HSE06": [2, 1, 0, -1], "charge_transition_levels": [{"transition": "(+2/+1)", "above_valence_band_eV": {"HSE06": 0.26, "PBE0": 0.63}, "below_conduction_band_in_HSE06_eV": 4.95}, {"transition": "(+1/0)", "above_valence_band_eV": {"HSE06": 0.48, "PBE0": 0.86}, "below_conduction_band_in_HSE06_eV": 4.73}, {"transition": "(0/-1)", "above_valence_band_eV": {"HSE06": 0.78, "PBE0": 1.17, "r2SCAN": 0.15, "r2SCAN_in_the_large_cell": 0.14}, "below_conduction_band_in_HSE06_eV": 4.42}]}, "Mg_Zr": {"stable_charges_in_HSE06": [2, 1, 0, -2], "charge_transition_levels": [{"transition": "(+2/+1)", "above_valence_band_eV": {"HSE06": 0.23, "PBE0": 0.61}, "below_conduction_band_in_HSE06_eV": 4.98}, {"transition": "(+1/0)", "above_valence_band_eV": {"HSE06": 0.66, "PBE0": 1.04}, "below_conduction_band_in_HSE06_eV": 4.55}, {"transition": "(0/-2)", "above_valence_band_eV": {"HSE06": 1.36, "PBE0": 1.74, "r2SCAN": 0.57, "r2SCAN_in_the_large_cell": 0.57}, "below_conduction_band_in_HSE06_eV": 3.85}], "levels_of_metastable_charges_between": [{"transition": "(0/-1)", "above_valence_band_eV": {"HSE06": 1.71, "PBE0": 2.09, "r2SCAN": 0.77, "r2SCAN_in_the_large_cell": 0.79}, "below_conduction_band_in_HSE06_eV": 3.5}, {"transition": "(-1/-2)", "above_valence_band_eV": {"HSE06": 1.0, "PBE0": 1.39, "r2SCAN": 0.36, "r2SCAN_in_the_large_cell": 0.35}, "below_conduction_band_in_HSE06_eV": 4.2}]}}, "states": [{"method": "HSE06", "charge": 0, "stable_for_fermi_levels_eV": [0.0, 0.96], "net_spin_μB": 1, "structure": "One O lies between the sites, with 1 O at 1.30 Å, 1 Ga at 1.98 Å and 1 Zr at 2.80 Å. One Ga lies 0.69 Å from a 7-fold site of Zr, with 5 O at 1.85 to 2.30 Å. One Mg lies 0.42 Å from a 7-fold site of Zr, with 6 O at 1.99 to 2.18 Å. A 4-fold site of O is empty, 1.21 Å from the O, 2.81 Å from the Ga and 2.61 Å from the Mg. Its largest moments, in μB, are 0.48 on O and 0.45 on O.", "energy_eV": {"HSE06": 2679.175}, "of_which_Kumagai_Oba_correction_eV": 0, "nearest_atoms": ["O -0.05 -0.38 0.07", "Ga -0.93 -1.19 1.64", "Mg -0.07 1.46 -1.82", "O -0.98 -0.13 -0.81", "O -1.81 0.40 1.96", "O -2.25 -2.11 0.74", "O 0.10 -2.46 2.51", "O -1.86 2.33 -1.88", "O 1.07 2.81 -2.79", "O -0.89 0.49 -3.49", "O 0.68 2.51 -0.08", "O 1.48 0.05 -2.44", "Zr 1.72 1.69 1.64", "O 0.61 0.10 2.76", "Zr 2.18 -1.52 -1.20", "O 0.75 -2.72 -0.23", "O 3.36 0.49 1.85", "O 3.81 -0.28 -0.77", "O 2.89 -2.08 0.77", "O -2.62 -2.87 3.37"], "next_state_found": {"method": "HSE06", "higher_by_eV": {"HSE06": 0.09}, "net_spin_μB": 1, "structure": "One O lies between the sites, with 1 O at 1.31 Å, 1 Mg at 2.27 Å and 1 Zr at 2.34 Å. One Mg lies 0.30 Å from a 7-fold site of Zr, with 7 O at 1.98 to 2.49 Å. One Ga lies on a 7-fold site of Zr, with 5 O at 1.92 to 2.32 Å. A 3-fold site of O is empty, 1.09 Å from the O, 2.30 Å from the Mg and 2.31 Å from the Ga. Its largest moments, in μB, are 0.45 on O and 0.43 on O."}}, {"method": "HSE06", "charge": -1, "stable_for_fermi_levels_eV": [0.96, 1.87], "net_spin_μB": 0, "structure": "One O lies between the sites, with 1 O at 1.45 Å, 1 Ga at 1.95 Å and 2 Zr at 2.19 to 2.78 Å. One Mg lies on a 7-fold site of Zr, with 6 O at 2.07 to 2.33 Å. One Ga lies 0.48 Å from a 7-fold site of Zr, with 5 O at 1.85 to 2.03 Å. A 3-fold site of O is empty, 1.21 Å from the O, 2.29 Å from the Mg and 2.43 Å from the Ga.", "energy_eV": {"HSE06": 2680.135}, "of_which_Kumagai_Oba_correction_eV": 0.293, "nearest_atoms": ["O 1.05 -0.09 0.47", "Mg -2.01 1.48 -0.06", "Ga 1.05 -1.66 -0.68", "O 2.26 -0.06 1.26", "O -0.66 -2.35 -0.72", "O 2.19 -2.82 -1.69", "O 0.37 -0.60 -2.22", "O 1.81 -2.67 0.91", "O -0.62 2.83 -0.79", "O -3.45 2.53 0.99", "O -1.04 1.98 1.79", "O -2.49 -0.10 -1.43", "Zr 0.60 1.03 2.29", "O -3.03 2.48 -1.72", "O -2.95 -0.23 1.21", "O 2.84 -0.08 -1.52", "O 1.77 2.50 0.96", "Zr 3.33 1.38 -0.11", "O -0.53 -0.55 2.89"], "next_state_found": {"method": "HSE06", "higher_by_eV": {"HSE06": 0.14}, "net_spin_μB": 0, "structure": "One O lies between the sites, with 1 O at 1.45 Å, 1 Ga at 1.93 Å, 1 Mg at 2.17 Å and 1 Zr at 2.71 Å. One Mg lies on a 7-fold site of Zr, with 7 O at 2.02 to 2.44 Å. One Ga lies 0.40 Å from a 7-fold site of Zr, with 5 O at 1.87 to 2.05 Å. A 3-fold site of O is empty, 1.24 Å from the O, 2.30 Å from the Mg and 2.37 Å from the Ga."}}, {"method": "HSE06", "charge": -2, "stable_for_fermi_levels_eV": null, "net_spin_μB": 1, "structure": "One Mg lies on a 7-fold site of Zr, with 6 O at 2.07 to 2.33 Å. One Ga lies 0.35 Å from a 7-fold site of Zr, with 6 O at 1.90 to 2.29 Å. Those two atoms are 4.26 Å apart. Its largest moments, in μB, are 0.65 on O and 0.35 on O.", "energy_eV": {"HSE06": 2682.406}, "of_which_Kumagai_Oba_correction_eV": 0.755}, {"method": "HSE06", "charge": -3, "stable_for_fermi_levels_eV": [1.87, 5.21], "net_spin_μB": 0, "structure": "One Ga lies on a 7-fold site of Zr, with 6 O at 1.93 to 2.36 Å. One Mg lies on a 7-fold site of Zr, with 7 O at 2.02 to 2.62 Å. Those two atoms are 4.05 Å apart.", "energy_eV": {"HSE06": 2683.875}, "of_which_Kumagai_Oba_correction_eV": 1.349, "nearest_atoms": ["Ga 0.20 -1.50 -1.35", "Mg -0.20 1.50 1.35", "O -1.37 -0.41 -1.59", "O -0.78 -2.97 -0.52", "O 1.07 -0.34 -0.01", "O -1.87 0.39 1.05", "O -0.46 -2.19 -3.16", "O -1.28 3.06 2.15", "O 1.81 -2.57 -2.14", "O -0.91 2.23 -0.55", "O 0.60 0.04 2.78", "O 1.47 2.59 0.39", "O 1.46 0.11 -2.55", "O 1.12 2.67 3.13", "O 1.62 -2.80 0.61"], "next_state_found": {"method": "HSE06", "higher_by_eV": {"HSE06": 0.06}, "net_spin_μB": 0, "structure": "One Ga lies on a 7-fold site of Zr, with 6 O at 1.89 to 2.27 Å. One Mg lies on a 7-fold site of Zr, with 7 O at 2.06 to 2.66 Å. Those two atoms are 3.65 Å apart."}}, {"method": "HSE06", "charge": -4, "stable_for_fermi_levels_eV": null, "net_spin_μB": 1, "structure": "One Ga lies 0.44 Å from a 7-fold site of Zr, with 3 O at 1.88 to 2.02 Å. One Mg lies on a 7-fold site of Zr, with 6 O at 2.02 to 2.25 Å. Those two atoms are 3.65 Å apart. Its largest moments, in μB, are 0.51 on Ga.", "energy_eV": {"HSE06": 2689.454}, "of_which_Kumagai_Oba_correction_eV": 2.072}, {"method": "HSE06", "charge": -5, "stable_for_fermi_levels_eV": null, "net_spin_μB": 0, "structure": "One Ga lies 0.39 Å from a 7-fold site of Zr, with 4 O at 2.05 to 2.54 Å. One Mg lies on a 7-fold site of Zr, with 6 O at 2.00 to 2.26 Å. Those two atoms are 3.63 Å apart.", "energy_eV": {"HSE06": 2694.928}, "of_which_Kumagai_Oba_correction_eV": 2.954}], "search": {"charges_tried": [-5, -4, -3, -2, -1, 0, 1], "r2SCAN_relaxations_in_the_small_cell": 463, "r2SCAN_relaxations_in_the_main_cell": 57, "HSE06_relaxations": 34}, "host_crystal": {"lattice": "relaxed in r²SCAN", "primitive_cell_Å": ["5.1540 0.0000 -0.0098", "0.0000 5.2256 0.0000", "-0.8618 0.0000 5.2606"], "atoms_Å": ["Zr 0.9036 0.2201 1.5249", "Zr 3.3885 5.0055 3.7259", "Zr 3.8195 2.8328 1.0956", "Zr 0.4727 2.3927 4.1552", "O -0.1904 3.8812 2.7459", "O 4.4826 1.3444 2.5049", "O 4.0516 1.2684 5.1352", "O 0.2405 3.9572 0.1156", "O 1.6574 0.8734 3.4432", "O 2.6348 4.3522 1.8076", "O 2.2039 3.4861 4.4379", "O 2.0883 1.7394 0.8129"], "static_permittivity_in_r2SCAN_xx_yy_zz": [22.5, 21.0, 16.8], "supercells": {"small": {"atoms": 72, "nearest_image_Å": 9.6}, "main": {"atoms": 144, "nearest_image_Å": 12.5, "matrix": [[-1, -2, -1], [1, -2, 1], [-2, 1, 1]], "k_point": [0.23, -0.23, 0.208]}, "large": {"atoms": 288, "nearest_image_Å": 16}}}, "notes_on_the_results": {"notes_with_values_in_HSE06_unless_they_name_another_method": ["Ga_Zr–Mg_Zr(0) has more of the host's atoms off their sites than at -3, so its further carriers may be held by the rearranged host as much as by the defect.", "Ga_Zr–Mg_Zr(-1) has more of the host's atoms off their sites than at -3, so its further carriers may be held by the rearranged host as much as by the defect.", "Ga_Zr–Mg_Zr(+1) has a state in which atoms of the host have joined or left their sites to take the further holes, which isn't counted. It would lie under the less positive charges for a Fermi level below 1.31 eV.", "Ga_Zr(+1) has a state in which atoms of the host have joined or left their sites to take the further holes, which isn't counted. It would lie under the less positive charges for a Fermi level below 1.09 eV. The state that is given lies 0.91 eV above it.", "Ga_Zr(+2) has a state in which atoms of the host have joined or left their sites to take the further holes, which isn't counted. It would lie under the less positive charges for a Fermi level below 0.99 eV. The state that is given lies 1.46 eV above it.", "Mg_Zr(+2) has more bonds between the host's anions than at -2, so its further holes may be held by the rearranged host as much as by the defect.", "Mg_Zr(+1) has more bonds between the host's anions than at -2, so its further holes may be held by the rearranged host as much as by the defect.", "Mg_Zr(+1) has a state in which atoms of the host have joined or left their sites to take the further holes, which isn't counted. It would lie under the less positive charges for a Fermi level below 0.91 eV. The state that is given lies 0.25 eV above it.", "Mg_Zr(+2) has a state in which atoms of the host have joined or left their sites to take the further holes, which isn't counted. It would lie under the less positive charges for a Fermi level below 0.95 eV. The state that is given lies 1.01 eV above it.", "In HSE06 the host traps a hole by itself, 0.17 eV from the band's edge, so a further one that a defect holds no more than 0.05 eV deeper isn't counted."]}, "run_times": ["search of many r²SCAN relaxations, four at a time, in the small cell, 10 runs (72 atoms): 713 to 2,203 s each on 16 vCPUs (AMD EPYC).", "r²SCAN relaxation, in the main cell, 59 runs: 39 to 472 s each on 8 vCPUs (AMD EPYC, Intel Xeon).", "HSE06 band edges, in the primitive cell (12 atoms): 15 s on 32 vCPUs (AMD EPYC).", "r²SCAN band edges, in the primitive cell, 2 runs (12 atoms): 4 to 33 s each on 32 vCPUs (AMD EPYC).", "HSE06 relaxation, in the main cell, 35 runs: 6 to 25 s each on one H100.", "HSE06 relaxation, in the main cell, which ended unfinished, 2 runs: 40 to 50 s each on one H100.", "r²SCAN relaxation, in the large cell, 4 runs: 4 to 11 s each on one H100.", "PBE0 relaxation, in the main cell, 4 runs: 5 to 12 s each on one H100.", "PBE0 band edges, in the primitive cell (12 atoms): 13 s on 32 vCPUs (AMD EPYC)."]}